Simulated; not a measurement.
{"property": "adsorption energy", "adsorbate": "Si3H8", "adsorbate_name": "trisilane", "adsorbate_formula": "H8Si3", "surface": "bare Cu(111)", "series": ["Adsorption of the silanes on bare Cu(111), changing the number of Si", "Adsorption of Si3H8 on the metals, nitrides and oxides that meet in selective deposition, changing the surface"], "definition": "The energy of the slab with one adsorbate, less those of the relaxed clean slab and the free adsorbate, so that a negative one means binding. It has no zero-point, thermal or spin–orbit term.", "method": "Plane-wave PAW DFT, with a dipole correction and Gaussian smearing of 0.2 eV, extrapolated to none. r²SCAN+rVV10 relaxed the slabs at a cutoff of 570 eV with a shifted 2×2 mesh, and their energies are single points with a shifted 4×4 mesh. rev-vdW-DF2 and vdW-DF2 each relaxed the lowest structure and its references again, with no search of its own (so a looser form may be lower in it) and with the slab scaled to its own lattice, at 510 eV (570 for vdW-DF2). The free adsorbate is in a box, at Γ with 0.01 eV of smearing, relaxed from a conformer that the learned potential OrbMol chose. The DFT code's cutoffs are the middle of a smooth edge, and its single points have its search for lower electronic states. The slab's runs have no spin.", "slab": "The slab was cut from the bulk crystal, with 4 atomic layers. The lowest 2 are held at the bulk's places. Its cell has 64 Cu, and one adsorbate on one side, which is 1.14 per nm².", "search": "The learned potential PET-MAD with D3 and another learned potential proposed poses from 240 starts and 48 further moves. DFT took a few steps in 10 trials, and went on to relax 4. The search was for the whole molecule, and didn't look for its reactions, whose products may lie much lower. Starts were put in contact, so a barrier may lie between the gas and a structure here.", "known_errors": "Against 16 measured energies of NH₃ and small organic molecules on Cu, Ag, Au and Pt, r²SCAN+rVV10 failed our check. It missed them by 0.22 eV on average (31% of their mean), always binding too strongly, and changes between like cases by 0.22 eV (42%). The other methods' errors in the energies were 11% in rev-vdW-DF2, 34% in vdW-DF2 and 55% in RPBE (4 cases). None of those adsorbates had Si. Against the RPA on its own structures, on Cu, Ru, Mo and TiN, r²SCAN+rVV10 bound molecules more strongly by 0.42 eV on average (44%, in 38 cases), and atoms and radicals by 0.45 eV (12%, in 17). rev-vdW-DF2 did so by 21% and 13%. In 70 random cases, two searches that were at least as thorough as this one differed by over 0.05 eV in five (by up to 1.2 eV, or about 50%), and in a sixth only one of them found a minimum with the molecule whole. So a lower structure is missed in a few per cent or more. In 25 cases, 1.3 to 2 times the area moved the energy by 0.02 eV on average (1%), and 0.19 at most. On ten metallic faces two more held layers moved CO's and O's energies by 0.06 eV on average (2%), and by 0.13 at most.", "doubts": ["Some of these results are doubtful; see the notes after them."], "adsorption_energy_eV": {"r²SCAN+rVV10": -2.05, "rev-vdW-DF2": -1.36, "vdW-DF2": null}, "why_null": {"vdW-DF2": "It didn't keep this form in that functional. It is split into H5Si2 (bonded to the surface's Cu) and SiH3 (bonded to the surface's Cu). Within the adsorbate 1 Si–Si bond opened."}, "agreement": "The 2 functionals agree on the sign. They span 0.69 eV, or 34% of r²SCAN+rVV10's value.", "in_r²SCAN+rVV10": {"geometry": {"about": "A bond here is a distance within 0.4 Å of the sum of two covalent radii, or 0.3 Å with H.", "binding": "1 of its Si is bonded to 3 Cu of the surface; 2 of its Si are each bonded to 2 Cu of the surface; 3 of its H are each bonded to 1 Cu of the surface.", "bonds_to_the_surface": {"adsorbate Si (which had bonds to 2 H and 2 Si) to surface Cu": {"ang": [2.28, 2.3, 2.33], "bond_index_ICOBI": [0.27, 0.24, 0.18]}, "adsorbate Si (which had bonds to 3 H and 1 Si) to surface Cu": {"ang": [2.34, 2.35, 2.35, 2.36], "bond_index_ICOBI": [0.28, 0.21, 0.22, 0.26]}, "adsorbate H (which had bonds to 1 Si) to surface Cu": {"ang": [1.66, 1.67, 1.71], "bond_index_ICOBI": [0.11, 0.1, 0.08]}}, "height_of_its_lowest_Si_over_the_outermost_Cu_ang": 1.83, "its_most_changed_bonds_free_and_adsorbed_ang": {"Si–Si": [[2.336, 2.812], [2.336, 2.702]], "Si–H": [[1.485, 1.639], [1.485, 1.633], [1.488, 1.604], [1.485, 1.493]]}, "largest_move_in_the_slab_but_for_H_ang": {"Cu": 0.14}, "shortest_distance_to_its_periodic_images_ang": 2.97}, "parts_of_the_energy_eV": {"straining_the_slab": 0.19, "straining_the_adsorbate": 3.58, "between_its_periodic_images_without_the_slab": -0.02, "joining_the_two_in_those_shapes": -5.8}, "rVV10's_term_within_the_whole_eV": -0.66, "bader_charges_e": {"warning": "Some basins in these runs were ill defined or lay off the nuclei, so these charges are less sure than usual.", "net_on_the_adsorbate's_atoms": 0.04, "at_its_closest_bonds_before_and_after": {"adsorbate Si (which had bonds to 2 H and 2 Si)": [1.35, 1.3], "adsorbate Si (which had bonds to 3 H and 1 Si)": [2.05, 1.91], "adsorbate H (which had bonds to 1 Si)": [-0.68, -0.56], "surface Cu": [-0.03, -0.18]}}, "dipole_of_the_free_adsorbate_debye": 0.09, "work_function_clean_and_covered_eV": [4.93, 4.49], "d_band_centre_of_the_clean_site_from_the_fermi_level_eV": {"Cu": -2.6}, "other_relaxed_structures": [{"binding": "2 of its Si are each bonded to 3 Cu of the surface; 1 of its Si is bonded to 2 Cu of the surface; 4 of its H are each bonded to 1 Cu of the surface.", "closest_bonds": ["adsorbate Si (which had bonds to 3 H and 1 Si) to surface Cu, 2.29 Å", "adsorbate Si (which had bonds to 2 H and 2 Si) to surface Cu, 2.29 Å"], "energy_from_the_same_zero_eV": -2.0}, {"binding": "It is split into H7Si3 (bonded to the surface's Cu) and H (bonded to the surface's Cu). Within the adsorbate 1 Si–H bond opened.", "energy_from_the_same_zero_eV": -1.74}], "structure": {"about": "In Å, from the slab's nearest atom, with z along the outward normal.", "cell_ang": [[10.07, 0.0, 0.0], [-5.035, 8.721, 0.0], [0.0, 0.0, 27.0]], "adsorbate": ["Si 1.26 3.69 1.76", "H -0.16 4.44 1.69", "H 1.41 3.71 3.24", "Si 3.90 4.64 1.97", "H 3.95 3.49 2.93", "H 5.49 4.65 1.59", "H 3.83 5.88 2.79", "Si 0.54 1.10 2.01", "H 1.63 0.65 2.91", "H -0.11 -0.35 1.61", "H -0.56 1.60 2.88"], "nearest_atoms_of_the_slab": ["Cu 0.00 0.00 0.00", "Cu 5.12 4.42 -0.03", "Cu -0.04 4.48 -0.01", "Cu 2.58 4.43 0.05", "Cu 1.27 2.17 0.03", "Cu 7.58 4.41 -0.12", "Cu -1.25 -2.12 -0.11", "Cu 6.35 6.60 -0.13", "Cu -2.52 0.05 -0.10", "Cu -1.27 2.22 -0.10", "Cu -1.25 6.64 -0.10", "Cu 6.33 2.21 -0.10", "Cu 2.58 0.05 -0.10", "Cu 1.28 6.63 -0.09", "Cu 3.83 2.21 -0.09", "Cu 6.32 5.13 -2.13", "Cu 0.03 -1.41 -2.11"]}}, "as_the_other_functionals_relaxed_it": {"rev-vdW-DF2": {"lattice_longer_by_percent": 1.3, "bond_from_its_Si_to_Cu_ang": 2.3}}, "orbital_levels_from_the_vacuum_eV": {"about": "An empty level within 1.2 eV of the vacuum is left out.", "r²SCAN+rVV10": {"free_adsorbate": {"highest_filled": -7.18}}}, "notes_on_the_results": {"doubts": ["It counts as whole, but has 1 Si–Si bond stretched by over 18%, and so has gone part of the way to a reaction."]}, "runs_below": "They are those on the slab with its adsorbate, and any that ran out of memory. The references' had like inputs, and are left out with their warnings. The first steps were stopped after six on purpose, which the DFT code can call a failure.", "run_times": ["relaxations with a learned potential, and not DFT (75 atoms): 20 s on one shared H100.", "search for poses with the learned potential PET-MAD-S 1.6.0 and D3 (75 atoms): 1,192 s on 16 vCPUs (AMD EPYC).", "r²SCAN+rVV10 first steps from several poses in the DFT code, 3 runs (75 atoms): 423 to 778 s each on 8 vCPUs (AMD EPYC).", "r²SCAN+rVV10 relaxation, 2 runs (75 atoms): 199 to 255 s each on 8 vCPUs (AMD EPYC).", "r²SCAN+rVV10 single point, 3 runs (75 atoms): 448 to 690 s each on 16 vCPUs (AMD EPYC, Intel Xeon).", "rev-vdW-DF2 relaxation (75 atoms): 119 s on 8 vCPUs (AMD EPYC).", "rev-vdW-DF2 single point (75 atoms): 81 s on 16 vCPUs (AMD EPYC).", "vdW-DF2 relaxation (75 atoms): 427 s on 8 vCPUs (AMD EPYC).", "vdW-DF2 single point (75 atoms): 179 s on 16 vCPUs (Intel Xeon)."]}